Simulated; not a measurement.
{"formula": "NbMnAl", "space_group": "Imma", "property": "orbital make-up of the electronic states", "method": {"name": "r²SCAN, with Löwdin's projections of the states", "program": "our DFT code", "known_error": "In our tests on 61 crystals, our DFT code and VASP agreed within 0.05 eV on a centre and 1 point on a share nine times in ten, but another choice of orbitals often changes a share by 10 to 60% of itself, and typically moves a centre by 0.1 eV, or by 0.3 for an early metal's d and 0.7 for a metal's p."}, "notes": ["Our DFT code projects the states on free atoms' orbitals, made orthogonal by Löwdin's method, and our own script averages over energy, so counts and shares are approximate.", "A shell's centre is the mean energy of the middle 80% of its filled states, over all its element's atoms, and its marks are the means around their 10% and 90% points. Its count includes its share of the bonds, so a formally empty shell has one too.", "Energies are from the Fermi level, and states are counted down to −12 eV, or −17 for Nb 4d and Al 3p. A shell may have gaps between its marks, so its centre is a mean and needn't be a level. Weight in a distant band can pull a mark far out, and the centre too.", "Densities of states are of both spins, and are converged to about 5%, except beside narrow peaks and in dips. Those at the Fermi level are averaged over about 0.1 eV, so beside a steep edge they take in its tail.", "The rest of the states lies in shells that aren't named, such as most elements' outer s, or in no orbital, as between the atoms. Most metals' empty p shells aren't projected on, so their neighbours' counts and shares take in part of that weight.", "The remaining notes are on the crystal's structure and ground state.", "r²SCAN can give a metal moments that are too large, or that the real one lacks, and can choose the wrong order.", "r²SCAN's large moments on Mn made several metals' volumes over 5% too large in our tests."], "structure": {"cell": {"a": 4.94, "b": 5.176, "c": 7.179}, "sites": [["Nb", "4e", 0, 0.25, 0.6313], ["Mn", "4c", 0.25, 0.25, 0.25], ["Al", "4a", 0, 0, 0]], "relaxed_in": "r²SCAN", "starting_structure": "a calculated one from the Alexandria database"}, "values": {"filled_shells": {"Nb 4d": {"electrons_per_atom": 4.4, "centre_eV": -1.8, "lower_mark_eV": -4.5, "upper_mark_eV": -0.6}, "Mn 3d": {"electrons_per_atom": 5.6, "centre_eV": -2.98, "lower_mark_eV": -4.3, "upper_mark_eV": -1.0}, "Al 3p": {"electrons_per_atom": 2.5, "centre_eV": -3.27, "lower_mark_eV": -6.5, "upper_mark_eV": -1.0}}, "states_at_the_fermi_level_per_eV_per_atom": 0.34, "mean_states_per_eV_per_atom_in_ranges_from_the_fermi_level": {"−1.5 to 0 eV": 0.86, "−0.3 to 0 eV": 0.33, "0 to 0.3 eV": 0.56, "0 to 1.5 eV": 0.83}, "shares_at_the_fermi_level_percent": {"Nb 4d": 39, "Mn 3d": 37, "Al 3p": 11, "the rest": 13}, "states_at_the_fermi_level_per_eV_per_atom_of_its_element": {"Nb 4d": 0.39, "Mn 3d": 0.38, "Al 3p": 0.11}}, "ground_state": {"method": "r²SCAN", "program": "our DFT code", "energy_above_hull_meV_per_atom": 0, "magnetic_order": "antiferromagnetic"}, "notes_on_the_results": {"notes": ["Within 1.5 eV of the Fermi level the density of states, per eV and atom and averaged over about 0.1 eV, is highest (1.64) at −1.00 eV. It stays above half of that from −1.28 to −0.68 eV. Within 1.5 eV of the Fermi level it is lowest (0.28) at −0.10 eV."]}, "run_times": {"this_property": ["Our DFT code, r²SCAN single point with density of states (12 atoms, 245 k-points, 1,521-point k-mesh for the density of states, spin-polarised): 28 s on 16 vCPUs (AMD EPYC)."]}}